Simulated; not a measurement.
{"formula": "CsI7Br12", "space_group": "P-1", "property": "orbital make-up of the electronic states", "method": {"name": "r²SCAN+rVV10, with Löwdin's projections of the states", "program": "our DFT code", "known_error": "In our tests on 61 crystals, our DFT code and VASP agreed within 0.05 eV on a centre and 1 point on a share nine times in ten, but another choice of orbitals often changes a share by 10 to 60% of itself, and typically moves a centre by 0.1 eV, or by 0.3 for an early metal's d and 0.7 for a metal's p."}, "notes": ["Our DFT code projects the states on free atoms' orbitals, made orthogonal by Löwdin's method, and our own script averages over energy, so counts and shares are approximate.", "A shell's centre is the mean energy of the middle 80% of its filled states, over all its element's atoms, and its marks are the means around their 10% and 90% points. Its count includes its share of the bonds, so a formally empty shell has one too.", "Energies are from the valence-band top, and states are counted down to −17 eV. A shell may have gaps between its marks, so its centre is a mean and needn't be a level. Weight in a distant band can pull a mark far out, and the centre too.", "The shares of the highest filled and the lowest empty state are means over any states that are degenerate with them. Those within 0.3 eV can differ, since a flatter band nearby can outweigh that state.", "The rest of the states lies in shells that aren't named, such as most elements' outer s, or in no orbital, as between the atoms. Most metals' empty p shells aren't projected on, so their neighbours' counts and shares take in part of that weight.", "The empty d shell of Cs isn't projected on, so the other atoms' shares take in part of that weight.", "These states are calculated without spin–orbit coupling, which would split Br 4p, Cs 5p and I 5p."], "caution": "The crystal's structure or ground state is in some doubt; see the notes after the results.", "structure": {"cell": {"a": 9.688, "b": 10.774, "c": 9.18, "alpha": 99.82, "beta": 88.98, "gamma": 118.03}, "sites": [["Cs", "1a", 0, 0, 0], ["I", "1g", 0, 0.5, 0.5], ["I", "2i", 0.0929, 0.3694, 0.8498], ["I", "2i", 0.289, 0.295, 0.3978], ["I", "2i", 0.4188, 0.8354, 0.031], ["Br", "2i", 0.1045, 0.7608, 0.4236], ["Br", "2i", 0.1853, 0.7705, 0.8382], ["Br", "2i", 0.2683, 0.4998, 0.0917], ["Br", "2i", 0.2927, 0.0586, 0.2889], ["Br", "2i", 0.309, 0.5665, 0.5206], ["Br", "2i", 0.3579, 0.1195, 0.7737]], "relaxed_in": "r²SCAN+rVV10", "starting_structure": "a calculated one from the Alexandria database"}, "values": {"filled_shells": {"Cs 5p": {"electrons_per_atom": 6.0, "centre_eV": -7.39, "lower_mark_eV": -7.4, "upper_mark_eV": -7.3}, "I 5p": {"electrons_per_atom": 4.6, "centre_eV": -2.4, "lower_mark_eV": -5.4, "upper_mark_eV": -0.4}, "Br 4p": {"electrons_per_atom": 5.2, "centre_eV": -2.11, "lower_mark_eV": -4.7, "upper_mark_eV": -0.6}}, "shares_within_0.3_eV_of_the_valence_band_top_percent": {"I 5p": 51, "Br 4p": 47, "the rest": 1}, "shares_within_0.3_eV_of_the_conduction_band_bottom_percent": {"I 5p": 56, "Br 4p": 43, "the rest": 1}, "shares_of_the_highest_filled_state_percent": {"Br 4p": 50, "I 5p": 48, "the rest": 3}, "shares_of_the_lowest_empty_state_percent": {"I 5p": 56, "Br 4p": 43, "the rest": 1}}, "ground_state": {"method": "r²SCAN+rVV10", "program": "our DFT code", "energy_above_hull_meV_per_atom": 70, "magnetic_order": "none"}, "notes_on_the_results": {"notes": ["The highest energy at which Cs 5p holds most of the states is −7.33 eV, and the next band begins 1.65 eV above that.", "The remaining notes are on the crystal's structure and ground state.", "The crystal's relaxation moved far from the starting structure.", "In r²SCAN+rVV10, a gap as narrow as this crystal's is often half the real one, or less."]}, "run_times": {"this_property": ["Our DFT code, r²SCAN+rVV10 single point with density of states (20 atoms, 48 k-points, 252-point k-mesh for the density of states): 3.3 min on 16 vCPUs (Intel Xeon)."]}}